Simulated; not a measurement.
{"formula": "KAuS", "space_group": "Cmcm", "property": "infrared spectrum", "method": {"name": "r²SCAN+rVV10, from the harmonic vibrations at Γ and the Born charges, with the response to a field in r²SCAN", "program": "dft", "known_error": "In our tests of r²SCAN on 200 measured infrared and Raman lines of 41 crystals, half of the frequencies were within 1.6% and nine in ten within 7%, soft ones worst, but no intensity was compared with a measurement."}, "notes": ["By symmetry, the optical modes are 2Ag + 2B1g + 2B3g, seen in Raman spectra alone; 3B1u + 3B2u + 2B3u, seen in infrared spectra alone; and Au, seen in neither.", "Only a few kinds of bond are examined in naming a mode's motion, so it may also stretch others.", "The lines are at their harmonic, transverse frequencies. Stability away from Γ wasn't calculated. Intensities are areas, averaged over directions and for a mole of the formula as it's written. A relative one has the largest as 100, and is null where symmetry forbids the line. Brackets give the direction of the field that is absorbed. Only the main shares of the kinetic energy are given.", "The values leave out spin–orbit coupling.", "The remaining notes are on the crystal's structure and ground state.", "The gap in r²SCAN+rVV10 is typically 20 to 30% too narrow, by our tests.", "With spin–orbit coupling a gap in r²SCAN+rVV10 is usually too narrow, so it needn't be nearer the real one than the gap without."], "caution": "The crystal's structure or ground state is in some doubt; see the notes after the results.", "structure": {"cell": {"a": 6.237, "b": 7.841, "c": 6.446}, "sites": [["K", "4c", 0, 0.3723, 0.25], ["Au", "4a", 0, 0, 0], ["S", "4c", 0, 0.7872, 0.25]], "relaxed_in": "r²SCAN+rVV10", "starting_structure": "a measured one from the Crystallography Open Database"}, "values": {"infrared_active_lines": 8, "strongest_line_cm-1": 316, "its_intensity_km_per_mol": 105, "total_intensity_km_per_mol": 332, "highest_polar_longitudinal_frequency_cm-1": 349, "lines": [{"frequency_cm-1": 52, "symmetry": "B1g", "relative_intensity": null, "raman_active": true, "kinetic_energy": "K 50%, S 50%"}, {"frequency_cm-1": 54, "symmetry": "Au", "relative_intensity": null, "raman_active": false, "kinetic_energy": "Au 100%"}, {"frequency_cm-1": 58, "symmetry": "B1u (∥ c)", "relative_intensity": 23, "raman_active": false, "kinetic_energy": "Au 47%, K 44%"}, {"frequency_cm-1": 82, "symmetry": "B1u (∥ c)", "relative_intensity": 13, "raman_active": false, "kinetic_energy": "Au 58%, K 41%"}, {"frequency_cm-1": 84, "symmetry": "B2u (∥ b)", "relative_intensity": 3, "raman_active": false, "kinetic_energy": "Au 91%"}, {"frequency_cm-1": 100, "symmetry": "B3u (∥ a)", "relative_intensity": 14, "raman_active": false, "kinetic_energy": "K 59%, Au 25%, S 16%"}, {"frequency_cm-1": 108, "symmetry": "B3g", "relative_intensity": null, "raman_active": true, "kinetic_energy": "K 100%"}, {"frequency_cm-1": 122, "symmetry": "Ag", "relative_intensity": null, "raman_active": true, "kinetic_energy": "K 100%"}, {"frequency_cm-1": 122, "symmetry": "B2u (∥ b)", "relative_intensity": 42, "raman_active": false, "kinetic_energy": "K 85%"}, {"frequency_cm-1": 173, "symmetry": "B1g", "relative_intensity": null, "raman_active": true, "kinetic_energy": "S 50%, K 50%"}, {"frequency_cm-1": 194, "symmetry": "B3u (∥ a)", "relative_intensity": 46, "raman_active": false, "kinetic_energy": "S 72%, K 27%"}, {"frequency_cm-1": 316, "symmetry": "B1u (∥ c)", "relative_intensity": 100, "raman_active": false, "kinetic_energy": "S 78%, Au 22%", "motion": "stretches Au–S"}, {"frequency_cm-1": 318, "symmetry": "B3g", "relative_intensity": null, "raman_active": true, "kinetic_energy": "S 100%", "motion": "stretches Au–S"}, {"frequency_cm-1": 330, "symmetry": "B2u (∥ b)", "relative_intensity": 77, "raman_active": false, "kinetic_energy": "S 78%, Au 22%", "motion": "stretches Au–S"}, {"frequency_cm-1": 331, "symmetry": "Ag", "relative_intensity": null, "raman_active": true, "kinetic_energy": "S 100%", "motion": "stretches Au–S"}]}, "ground_state": {"method": "r²SCAN+rVV10", "program": "dft", "energy_above_hull_meV_per_atom": 0, "magnetic_order": "none"}, "notes_on_the_results": {"notes": ["The Born charges, as means over directions and each element's atoms, are 1.25 for K, 0.17 for Au and −1.42 for S. A line's dipole needn't follow from the mean Born charges, since their principal values run from −0.51 to 1.37 for Au and from −1.82 to −0.79 for S.", "The remaining notes are on the crystal's structure and ground state.", "Only estimates put some other structures of this formula higher, so one may still be lower. They rest partly on a stored DFT result in the DFT code's r²SCAN, shifted by a fit to the scale of the DFT code's r²SCAN+rVV10, and partly on a structure that a learned potential relaxed, and DFT didn't."]}, "run_times": {"this_property": ["r²SCAN+rVV10 finite-difference Γ-point phonons with their ground state (6 atoms, 108 k-points): 25 s on 16 vCPUs (AMD EPYC).", "r²SCAN DFPT permittivity and Born charges with their ground state (6 atoms, 108 k-points, further k-points of its own for the field's response): 11 s on 16 vCPUs (AMD EPYC).", "Together these used 9.6 vCPU-minutes."]}}